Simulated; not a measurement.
{"formula": "Na3PS4", "space_group": "P-42_1c", "property": "phonon spectrum", "method": {"name": "harmonic phonons by finite displacements in r²SCAN", "program": "The DFT code for the forces and phonopy 4.13 for the interpolation, with our own scripts for the force constants and sums", "known_error": "In our tests of r²SCAN on insulators without moments, the highest optical frequency at Γ, without any longitudinal shift, was typically 1.3% from the measured one (91 crystals) and the entropy at 298 K 1.2% (62), with nine in ten within about 6 and 4%, but one soft polar mode was 30% too low."}, "notes": ["The force constants are from frozen waves at 6 distinct wavevectors, on a superlattice that is at least 13 Å across.", "The LO–TO splitting is from Born charges and ε∞ found by perturbation theory with r²SCAN.", "The optical frequencies at Γ are without the shift of the longitudinal modes.", "The sums over the modes are given whether or not the crystal survives to each temperature, and leave out anharmonicity and thermal expansion.", "An instability between the calculated wavevectors could be missed, as could a weak one to a uniform strain.", "The Debye temperature is that of a Debye spectrum with the same mean frequency, and can lie far from the usual one, which rests on the sound waves.", "The dispersion's lines are in the reciprocal axes of the conventional cell, and run from Γ up to the wave that doubles the primitive cell. A point with * is interpolated, which is least sure for the lowest branches, and can make a real mode imaginary. At ζ = 0 the longitudinal modes have their shift for that direction.", "The remaining notes are on the crystal's structure and ground state.", "The gap in r²SCAN is typically 20 to 30% too narrow, by our tests."], "values": {"has_imaginary_modes": false, "highest_frequency_cm-1": 562, "optical_frequencies_at_gamma_cm-1": [28, 28, 77, 77, 78, 94, 98, 98, 99, 118, 118, 126, 126, 126, 144, 154, 154, 155, 158, 158, 168, 173, 174, 199, 199, 201, 201, 209, 211, 228, 228, 271, 271, 283, 283, 284, 284, 411, 412, 526, 527, 527, 559, 560, 560], "highest_longitudinal_frequency_at_gamma_cm-1": 562, "frequencies_at_zone_boundary_cm-1": {"Z": [31, 31, 37, 37, 73, 73, 85, 85, 86, 86, 119, 119, 119, 119, 128, 128, 130, 130, 154, 154, 154, 154, 161, 161, 165, 165, 198, 198, 201, 201, 220, 220, 229, 229, 274, 274, 282, 282, 285, 285, 412, 412, 538, 538, 545, 545, 560, 560], "X": [36, 36, 52, 52, 79, 79, 86, 86, 92, 92, 105, 105, 119, 119, 127, 127, 132, 132, 144, 144, 158, 158, 168, 168, 172, 172, 183, 183, 200, 200, 213, 213, 244, 244, 271, 271, 281, 281, 287, 287, 412, 412, 540, 540, 542, 542, 562, 562], "M": [40, 40, 73, 73, 83, 83, 87, 87, 92, 92, 96, 96, 128, 128, 131, 131, 134, 134, 149, 149, 151, 151, 161, 161, 167, 167, 176, 176, 192, 192, 228, 228, 245, 245, 272, 272, 275, 275, 287, 287, 412, 412, 537, 537, 543, 543, 558, 558], "R": [48, 48, 67, 67, 69, 69, 85, 85, 105, 105, 114, 114, 120, 120, 134, 134, 140, 140, 140, 140, 141, 141, 154, 154, 168, 168, 188, 188, 200, 200, 220, 220, 243, 243, 269, 269, 282, 282, 285, 285, 412, 412, 535, 535, 545, 545, 555, 555], "A": [64, 64, 64, 64, 93, 93, 98, 98, 110, 110, 110, 110, 126, 126, 126, 126, 134, 134, 137, 137, 149, 149, 149, 149, 157, 157, 164, 164, 207, 207, 226, 226, 245, 245, 272, 272, 281, 281, 281, 281, 412, 412, 542, 542, 547, 547, 547, 547]}, "dispersion_cm-1": {"(ζ, 0, 0)": {"ζ = 0": [0, 0, 0, 28, 28, 77, 78, 86, 94, 98, 99, 107, 118, 119, 126, 126, 134, 144, 154, 155, 155, 158, 159, 168, 173, 174, 199, 201, 201, 209, 211, 215, 228, 228, 271, 271, 283, 284, 284, 296, 411, 412, 526, 527, 559, 560, 560, 562], "ζ = 1/4*": [25, 27, 33, 53, 55, 70, 80, 92, 93, 93, 100, 110, 113, 118, 128, 130, 133, 135, 148, 152, 157, 158, 167, 169, 173, 174, 190, 193, 199, 201, 212, 212, 235, 241, 270, 271, 282, 283, 285, 292, 411, 412, 530, 531, 553, 554, 561, 562], "ζ = 1/2": [36, 36, 52, 52, 79, 79, 86, 86, 92, 92, 105, 105, 119, 119, 127, 127, 132, 132, 144, 144, 158, 158, 168, 168, 172, 172, 183, 183, 200, 200, 213, 213, 244, 244, 271, 271, 281, 281, 287, 287, 412, 412, 540, 540, 542, 542, 562, 562]}, "(ζ, ζ, 0)": {"ζ = 0": [0, 0, 0, 28, 28, 77, 78, 86, 94, 98, 99, 107, 118, 119, 126, 126, 134, 144, 154, 155, 155, 158, 159, 168, 173, 174, 199, 201, 201, 209, 211, 215, 228, 228, 271, 271, 283, 284, 284, 296, 411, 412, 526, 527, 559, 560, 560, 562], "ζ = 1/4*": [23, 45, 46, 61, 66, 74, 80, 88, 90, 96, 99, 112, 116, 122, 124, 129, 131, 137, 145, 150, 155, 160, 167, 170, 172, 174, 179, 184, 195, 199, 219, 224, 237, 239, 270, 272, 280, 285, 286, 287, 411, 412, 532, 533, 549, 551, 559, 561], "ζ = 1/2": [40, 40, 73, 73, 83, 83, 87, 87, 92, 92, 96, 96, 128, 128, 131, 131, 134, 134, 149, 149, 151, 151, 161, 161, 167, 167, 176, 176, 192, 192, 228, 228, 245, 245, 272, 272, 275, 275, 287, 287, 412, 412, 537, 537, 543, 543, 558, 558]}, "(0, 0, ζ)": {"ζ = 0": [0, 0, 0, 28, 28, 77, 77, 78, 98, 98, 99, 109, 118, 118, 126, 126, 126, 144, 154, 154, 155, 158, 158, 173, 174, 198, 199, 199, 201, 201, 209, 211, 228, 228, 271, 282, 283, 283, 284, 284, 411, 412, 527, 527, 559, 560, 560, 560], "ζ = 1/4*": [15, 15, 39, 39, 49, 69, 69, 92, 97, 97, 99, 115, 117, 117, 127, 128, 128, 148, 148, 154, 154, 160, 160, 162, 171, 181, 199, 199, 201, 201, 215, 219, 228, 229, 272, 279, 282, 282, 284, 284, 411, 412, 531, 531, 555, 555, 559, 560], "ζ = 1/2": [31, 31, 37, 37, 73, 73, 85, 85, 86, 86, 119, 119, 119, 119, 128, 128, 130, 130, 154, 154, 154, 154, 161, 161, 165, 165, 198, 198, 201, 201, 220, 220, 229, 229, 274, 274, 282, 282, 285, 285, 412, 412, 538, 538, 545, 545, 560, 560]}}, "density_of_states": {"bin_width_cm-1": 40, "percent_of_modes": [2, 10, 15, 21, 12, 9, 7, 8, 0, 0, 4, 0, 0, 12, 1]}, "mean_frequency_cm-1": 217, "mean_frequency_by_element_cm-1": {"Na": 138, "P": 408, "S": 229}, "debye_temperature_of_the_mean_frequency_K": 416, "widest_gap_cm-1": 115, "branch_groups": [{"branches": 34, "range_cm-1": [0, 245], "kinetic_energy_percent": {"Na": 52, "S": 43}}, {"branches": 6, "range_cm-1": [268, 296], "kinetic_energy_percent": {"S": 86, "P": 11}}, {"branches": 2, "range_cm-1": [411, 412], "kinetic_energy_percent": {"S": 100}}, {"branches": 6, "range_cm-1": [526, 562], "kinetic_energy_percent": {"P": 64, "S": 36}}], "zero_point_energy_meV_per_atom": 40.4, "vibrational_free_energy_meV_per_atom": {"50 K": 40, "100 K": 36, "200 K": 18, "298 K": -9, "600 K": -134, "1000 K": -358}, "vibrational_entropy_J_per_K_mol_atoms": {"50 K": 3.6, "100 K": 10.7, "200 K": 22.6, "298 K": 31.0, "600 K": 47.3, "1000 K": 59.8}, "isochoric_heat_capacity_J_per_K_mol_atoms": {"50 K": 6.7, "100 K": 13.9, "200 K": 19.9, "298 K": 22.2, "600 K": 24.2, "1000 K": 24.7}, "isochoric_specific_heat_at_298_K_J_per_g_K": 0.778, "mean_on_site_force_constant_N_per_m": {"Na": 30, "P": 371, "S": 135}, "rms_displacement_along_one_axis_at_298_K_Å": {"Na": 0.197, "P": 0.115, "S": 0.141}, "rms_displacement_along_one_axis_at_0_K_Å": {"Na": 0.082, "P": 0.05, "S": 0.06}, "rms_displacement_by_axis_at_298_K_Å": {"Na": {"c": 0.18, "perpendicular to c": 0.205}, "P": {"c": 0.118, "perpendicular to c": 0.114}, "S": {"c": 0.146, "perpendicular to c": 0.138}}}, "structure": {"cell": {"a": 6.925, "c": 7.114}, "sites": [["Na", "2a", 0, 0, 0], ["Na", "4d", 0, 0.5, 0.0844], ["P", "2b", 0, 0, 0.5], ["S", "8e", 0.151, 0.1914, 0.3349]], "relaxed_in": "r²SCAN", "starting_structure": "a measured one from the Crystallography Open Database"}, "measured": ["The measured highest Raman-active phonon that isn't an LO mode is 570 cm⁻¹, at 100 K, by Raman spectroscopy, on a powder (Famprikis et al., Chemistry of Materials, 2021).", "A measured frequency includes anharmonicity, which a harmonic one leaves out, and a mode that the measurement doesn't see can lie higher."], "ground_state": {"method": "r²SCAN", "program": "dft", "energy_above_hull_meV_per_atom": 0, "magnetic_order": "none"}, "notes_on_the_results": {"notes": ["The zone's boundary is listed only where a wave doubles the cell. The softest mode there has 65% of its kinetic energy on Na and 32% on S, and moves the atoms mostly perpendicular to c. Na moves furthest.", "The remaining notes are on the crystal's structure and ground state.", "An estimate puts this formula's other structure higher. It rests on a stored DFT result in the DFT code's r²SCAN+rVV10, shifted by a fit to the scale of the DFT code's r²SCAN. Only the shift depends on a structure that a learned potential relaxed."]}, "run_times": {"this_property": ["r²SCAN single point (16 atoms, 4×4×4 k-mesh): 24 s on 4 vCPUs (Intel Xeon).", "r²SCAN single point, 57 runs: from 8 s (16 atoms, 4×4×4 k-mesh) to 44 s (32 atoms, 32 k-points) on 16 vCPUs (Intel Xeon), summing to 18 min.", "r²SCAN DFPT permittivity and Born charges with their ground state (16 atoms, 48 k-points, further k-points of its own for the field's response): 15 s on 16 vCPUs (Intel Xeon).", "phonopy, phonon spectrum and thermal properties from given force constants (16 atoms): 3 s on 4 vCPUs (Intel Xeon).", "phonopy, phonon density of states from given force constants (16 atoms): 2 s on 4 vCPUs (Intel Xeon).", "phonopy, phonon dispersion from given force constants (16 atoms): 2 s on 4 vCPUs (AMD EPYC).", "Together these used 5.0 vCPU-hours."]}}